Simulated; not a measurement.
{"step": "SiClCH3* → SiCH3* + Cl*", "face": "NiSi(010)", "about": "Part of a network of reactions for the thermal atomic layer deposition of NiSi on itself. The slab was cut from the crystal at rev-vdW-DF2's lattice (a = 5.156, b = 3.364, c = 5.600 Å), and is 6.7 Å thick, with its lowest 40% of atoms held and Ni and Si outermost. In rev-vdW-DF2 its surface energy is 16% above that of the lowest face that was tried, (111), at chemical potentials midway between those of the film's equilibria with its two neighbouring solids. In rev-vdW-DF2's tests of this slab with Cl, CO and an adatom, a finer k-mesh than the energies' moved an energy of adsorption by up to 0.01 eV (0.9%), a wider cell (where the site was the same) by 0.05 eV (3.9%), and more held layers by 0.03 eV (2.3%), where the percentages are of those energies' mean size. Large adsorbates in the wide cell also shift the top atoms sideways, by up to 0.5 Å, which those tests don't cover. ", "method": "Plane-wave PAW DFT in our DFT code. rev-vdW-DF2 made the structures and vibrations, from starts that learned potentials proposed, and r²SCAN+rVV10, optB88-vdW and RPBE are single points on those structures. optB88-vdW is close kin to rev-vdW-DF2, so their agreement shows little, and RPBE has no dispersion, so it binds large fragments too weakly. A star marks what is adsorbed. Each fragment is alone in its cell on a clean face, where a film that grows is crowded and rough. Energies are electronic, with no zero-point energy unless they say so. The slab is Ni40Si40, with its lowest 32 atoms held, in a cell of 1.16 nm² by 22.5 Å, with a dipole correction. Its k-mesh is 2×2 shifted for structures and 3×3 shifted for energies, which are extrapolated from a Gaussian smearing of 0.2 eV. Each energy had a search for lower electronic states. rev-vdW-DF2's also tested for a magnet, and the other methods have spin only where it found one. Wavenumbers are with the slab held still, so by the reduced mass the stretch of a bond to one of its atoms is too low, by up to about half where that atom is much the lighter. Reactants and products are each at their lowest found, and apart, from runs that aren't among those timed here. Atoms count as bonded within 1.22 times the sum of their covalent radii plus 0.1 Å, and hollows of different stacking aren't told apart.", "search": "The learned potential PET-MAD began 18 scans and 40 guesses with the bonds half made, and refined the lowest, which it also tried at 24 other places. Another learned potential climbed from 32 copies of the lowest tops. DFT tried 3 of the lowest paths, and a lower one may exist. Moves between sites and conformers are taken to be faster than the step. One calculator jumped between all these structures, which is the likely cause of any warning on its trajectory's energy.", "known_errors": ["Against 15 barriers of small molecules on Ru, Rh, Ir and NiAl, derived from measurements (three are those of functionals that match molecular beams, one of them RPBE), the mean absolute error was 0.41 eV (46% of the mean size) in rev-vdW-DF2, 0.50 (55%) in r²SCAN+rVV10, 0.35 (39%) in optB88-vdW and 0.16 (18%) in RPBE. On average rev-vdW-DF2 put the 7 from the gas 0.56 eV (77%) too low, the 5 splittings on the surface 0.29 eV (31%) too low and the 3 recombinations 0.28 eV (22%) too high. In rev-vdW-DF2, 29 differences between them of over 0.2 eV (0.87 on average) were 58% off, and 86% had the right sign. So rev-vdW-DF2 missed our pass mark (0.2 eV and 25%, with differences under 50% off and 85% right in sign). RPBE met it. Trends between faces are barely tested. No measured case had a halogen, a precursor or a large ligand, or was on Mo or a silicide.", "A random 162 steps were searched again on PET-MAD alone, about three times as hard and from another seed. In rev-vdW-DF2 its top was over 0.1 eV lower (about 14% of a typical barrier) in 24, and that much higher in 11. Only 10 of the lower ones were converged saddles that lead to the products, and those were at most 0.5 eV lower.", "As a test of the program alone, VASP made r²SCAN+rVV10 single points on the same structures for 1099 steps of smaller fragments without spin. Its barriers differed from our DFT code's by a mean 0.004 eV (0.6% of their mean size), and by at most 0.03."], "outcome": "The top is a saddle that was converged on DFT's forces, with a negative curvature along its mode. DFT relaxations from its two sides gave the structures before and after it. Those could stop at 0.05 eV/Å, so either may be a shelf and no true minimum.", "top_above_the_reactants_eV": {"rev-vdW-DF2": 0.41, "r²SCAN+rVV10": 0.53, "optB88-vdW": 0.41, "RPBE": 0.45, "range": "0.12 eV, 27% of their mean size (0.12 eV without RPBE)"}, "reaction_energy_eV": {"rev-vdW-DF2": -0.25, "r²SCAN+rVV10": -0.24, "optB88-vdW": -0.21, "RPBE": -0.32, "range": "0.11 eV, 43% of their mean size (0.04 eV without RPBE)", "signs": "agree"}, "rates": {"about": "By transition-state theory, at kT/h over the highest in free energy of the top and the two sides, with no tunnelling, diffusion or count of equivalent paths. Where two fragments meet, a constant is per site, and is to be multiplied by both coverages. The adsorbate's atoms vibrate harmonically on a rigid slab, with imaginary modes and those under 50 cm⁻¹ raised to that, which understates the entropy of what is loosely bound.", "°C": [200, 300, 400], "forward": {"rev-vdW-DF2_zero_point_change_to_the_top_eV": -0.02, "rev-vdW-DF2_prefactor_over_the_top_at_300_°C_per_s": "3.1e+12", "log10_rate_constant_per_s": {"rev-vdW-DF2": [8.3, 9.0, 9.5], "r²SCAN+rVV10": [7.0, 8.0, 8.7], "optB88-vdW": [8.3, 9.1, 9.6], "RPBE": [7.8, 8.7, 9.3], "range": [1.3, 1.1, 0.9], "range_without_RPBE": [1.3, 1.1, 0.9]}}, "backward": {"rev-vdW-DF2_zero_point_change_to_the_top_eV": 0.0, "rev-vdW-DF2_prefactor_over_the_top_at_300_°C_per_s": "9.7e+11", "log10_rate_constant_per_s": {"rev-vdW-DF2": [4.9, 6.1, 7.0], "r²SCAN+rVV10": [3.8, 5.2, 6.2], "optB88-vdW": [5.4, 6.5, 7.3], "RPBE": [3.8, 5.2, 6.2], "range": [1.6, 1.3, 1.1], "range_without_RPBE": [1.6, 1.3, 1.1]}}}, "in_rev-vdW-DF2": {"apart": {"SiClCH3*": "Si to 2 Si; Cl to 1 Ni", "SiCH3*": "Si to 2 Ni and 2 Si", "Cl*": "Cl to 1 Si"}, "along_the_path": {"before": {"eV_against_the_top_on_the_structures_mesh": -0.26, "parting_Si5–Cl6_Å": 2.26, "bonded": "Si to 2 Ni and 1 Si; Cl to 1 Ni"}, "top": {"eV_against_the_top_on_the_structures_mesh": 0.0, "parting_Si5–Cl6_Å": 3.03, "bonded": "Si to 2 Ni and 1 Si; Cl to 1 Ni"}, "after": {"eV_against_the_top_on_the_structures_mesh": -0.02, "parting_Si5–Cl6_Å": 3.27, "bonded": "Si to 2 Ni and 1 Si; Cl to 2 Ni"}}, "at_the_top": {"bonds_to_the_slab_Å": {"Si5–Ni(s)": [2.2, 2.33], "Si5–Si(s)": [2.35], "Cl6–Ni(s)": [2.23]}, "own_bonds_Å": {"C1–H2": 1.1, "C1–H3": 1.1, "C1–H4": 1.1, "C1–Si5": 1.88}, "bader_charge_e": -0.04, "bader_charges_e": {"C1": -0.72, "H2": 0.04, "H3": 0.03, "H4": 0.04, "Si5": 1.11, "Cl6": -0.53}, "work_function_eV": {"clean": 5.01, "with_it": 4.88}, "d_band_centre_of_the_bonded_atoms_when_clean_eV": -1.77, "largest_move_of_a_slab_atom_Å": 1.35, "wavenumbers_cm-1": "53i 80 104 112 130 205 222 246 337 679 724 747 1212 1385 1392 2941 3021 3034", "structure_Å": "C1 0.00 0.00 3.13; H2 1.04 0.08 3.49; H3 -0.36 -1.03 3.30; H4 -0.63 0.70 3.70; Si5 -0.09 0.38 1.29; Cl6 0.05 3.33 1.98; Si(s) -2.22 0.74 0.36; Ni(s) 0.84 2.22 0.22; Ni(s) 1.37 -0.36 -0.18"}}, "notes_on_the_results": {"doubts": ["The top moves an atom of the slab by 1.35 Å, so it doesn't simply lie on the face as that was cut."]}, "run_times": ["a search for a fragment's poses with the learned potential PET-MAD (86 atoms): 436 s on 16 vCPUs (AMD EPYC).", "a search for a step's saddles with the learned potential PET-MAD (86 atoms): 1,114 s on 16 vCPUs (Intel Xeon).", "rev-vdW-DF2 search for a saddle and its ends in our DFT code, with the learned potential PET-MAD choosing the steps, 2 runs (86 atoms): 239 to 492 s each on 16 vCPUs (AMD EPYC, Intel Xeon).", "rev-vdW-DF2 relaxation of a slab in our DFT code (80 atoms): 40 s on 16 vCPUs (Intel Xeon).", "rev-vdW-DF2 single point on a slab in our DFT code, with a search for lower electronic states, 3 runs (80 to 86 atoms): 25 to 288 s each on 16 vCPUs (AMD EPYC, Intel Xeon).", "r²SCAN+rVV10 single point on a slab in our DFT code, with a search for lower electronic states, 2 runs (80 to 86 atoms): 182 to 243 s each on 16 vCPUs (Intel Xeon).", "optB88-vdW single point on a slab in our DFT code, with a search for lower electronic states, 2 runs (80 to 86 atoms): 48 to 53 s each on 16 vCPUs (AMD EPYC, Intel Xeon).", "RPBE single point on a slab in our DFT code, with a search for lower electronic states, 2 runs (80 to 86 atoms): 28 to 39 s each on 16 vCPUs (AMD EPYC).", "searches for saddles and their ends with a learned potential, and not DFT (86 atoms): 25 s on one shared H100.", "rev-vdW-DF2 force constants of an adsorbate by finite differences in our DFT code (86 atoms): 500 s on 16 vCPUs (AMD EPYC)."]}